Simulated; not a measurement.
{"formula": "Ru2AlAs", "space_group": "P4/mmm", "property": "Mössbauer parameters", "of": {"nucleus": "99Ru"}, "method": {"name": "r²SCAN", "program": "dft", "known_error": "In our tests its isomer shifts missed 11 measured ones by 0.06 mm/s on average, of a range of 1.9."}, "notes": ["The parameters are for atoms at rest. Velocities are for the γ ray of 89.4 keV. The coupling is eQVzz, for the excited level's tabulated quadrupole moment Q of +231 mb (Stone, IAEA, INDC(NDS)-0833, 2021).", "The isomer shift is against Ru metal, from the density at the nucleus by a straight line that is fitted to the measured shifts of 11 sites. Four of those are complex ions, which we calculated in salts of our own choice. We haven't compared this nucleus's calculated couplings with measured ones."], "structure": {"cell": {"a": 4.223, "c": 3.023}, "sites": [["Ru", "2e", 0, 0.5, 0.5], ["Al", "1a", 0, 0, 0], ["As", "1c", 0.5, 0.5, 0]], "relaxed_in": "r²SCAN", "starting_structure": "a calculated one from the Alexandria database"}, "values": {"sites": {"Ru": {"isomer_shift_mm_per_s": -0.57, "quadrupole_coupling_mm_per_s": -0.42, "Vzz_1e21_V_per_m2": -5.38, "asymmetry": 0.33, "Vzz_axis": "at right angles to c"}}}, "ground_state": {"method": "r²SCAN", "program": "dft", "energy_above_hull_meV_per_atom": 123, "magnetic_order": "none"}, "notes_on_the_results": {"notes": ["By Löwdin's projections, Ru's d orbitals hold 7.59 electrons, and dxy + dx²−y² − (dxz + dyz)/2 − dz² is −0.14, with z along the axis of Vzz. These counts move charge from anions to cations, so they compare only between sites with like neighbours, and to about 0.03 electron. A positive imbalance makes Vzz more positive, but uneven p orbitals, which aren't counted, often outweigh it."]}, "run_times": {"this_property": ["r²SCAN single point with electric field gradients (4 atoms, 18,050 k-points): 15 s on 16 vCPUs (AMD EPYC).", "r²SCAN single point with electric field gradients (4 atoms, 7,056 k-points): 12 s on 4 vCPUs (AMD EPYC).", "r²SCAN single point (4 atoms, 3,630 k-points): 9 s on 4 vCPUs (AMD EPYC).", "Together these used 5.4 vCPU-minutes."]}}